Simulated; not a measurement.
{"formula": "CuSCN", "space_group": "R3m", "property": "Pockels effect", "method": {"name": "r²SCAN perturbation theory for χ⁽²⁾, the Raman tensors, the Born charges and the vibrations at Γ, in a clamped cell at 0 K and at low optical frequency", "program": "The DFT code, with our own scripts for combining those by Veithen, Gonze and Ghosez's formula", "known_error": "In our tests on ten bulk crystals with gaps over 1.5 eV in r²SCAN, a main entry was typically 16% from the measured one and 0.6 to 1.3 times it, but three or four times off against films of AlN and GaN, and other entries were rougher."}, "notes": ["r is in Voigt's notation, with x along a and z along c. Symmetry gives the entries that aren't listed, and all change sign in the inverted crystal.", "Each largest value is over all polarisations of the light and directions of the field. The field's sense, which isn't given, is the one that makes r positive, and its parts' signs follow that.", "A field E changes the refractive index n by −n³rE/2.", "The remaining notes are on the crystal's structure and ground state.", "r²SCAN puts Cu's and Ag's filled d levels too high, so such a compound's gap is typically 0.6 to 1.1 eV too narrow, and can close."], "structure": {"cell": {"a": 3.788, "c": 16.378}, "sites": [["Cu", "3a", 0, 0, 0], ["C", "3a", 0, 0, 0.1861], ["N", "3a", 0, 0, 0.115], ["S", "3a", 0, 0, 0.2876]], "relaxed_in": "r²SCAN", "starting_structure": "a calculated one from the Materials Project"}, "values": {"largest_r_pm_per_V": 2.26, "largest_n3r_pm_per_V": 35.3, "largest_n3r_over_the_permittivity_along_the_field_pm_per_V": 5.53, "of_the_largest_r": {"light_polarised": "along c", "field": "along c", "electrons_part_pm_per_V": 3.18, "ions_part_pm_per_V": -0.92, "clamped_permittivity_along_the_field": 6.38, "vibrations_that_give_most": [{"frequency_cm-1": 275, "part_pm_per_V": -0.61, "kinetic_energy": "47% on Cu and 38% on S"}, {"frequency_cm-1": 2198, "part_pm_per_V": -0.48, "kinetic_energy": "58% on C and 42% on N"}, {"frequency_cm-1": 782, "part_pm_per_V": 0.17, "kinetic_energy": "39% on N, 35% on S and 25% on C"}]}, "r_pm_per_V": {"r33": 2.26, "r13": -1.68, "r51": -1.34, "r22": 0.36}, "electrons_parts_pm_per_V": {"r33": 3.18, "r13": -1.95, "r51": -1.18, "r22": 1.56}, "ions_parts_pm_per_V": {"r33": -0.92, "r13": 0.27, "r51": -0.16, "r22": -1.19}, "refractive_indices_for_light_polarised": {"across c": 1.943, "along c": 2.498}}, "ground_state": {"method": "r²SCAN", "program": "dft", "energy_above_hull_meV_per_atom": 286, "magnetic_order": "none"}, "notes_on_the_results": {"notes": ["The electrons' response keeps r²SCAN's own gap, which is about 2.4 eV on its k-mesh, though a mesh can miss the band edges. The cell is clamped, as above its acoustic resonances, so the part that a piezoelectric strain adds is left out.", "The product n³r is largest for about the same light and field as r.", "The ratio of n³r to the clamped permittivity along the field is largest for about the same light and field as r.", "The CN groups are held in one orientation here. In a real crystal such groups often turn or are disordered, which can average their share of the effect away. Where copper's 3d shell is filled, it lies too high in r²SCAN, which tends to make the gap far too narrow, so the electrons' response may be several times too large."]}, "run_times": {"this_property": ["r²SCAN DFPT Raman tensors and χ⁽²⁾ with their ground state (4 atoms, 6×6×6 k-mesh, 10×10×10 k-mesh for the field's response in a reduced basis): 3.5 min on 16 vCPUs (AMD EPYC).", "r²SCAN DFPT Γ-point phonons, permittivity and Born charges with their ground state (4 atoms, 196 k-points, 256-point k-mesh for the field's response in a reduced basis): 2.8 min on 4 vCPUs (AMD EPYC).", "Together these used 67 vCPU-minutes."]}}